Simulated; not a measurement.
{"property": "energy of a planar fault in a random alloy", "host": "CdTe", "host_structure": "zinc-blende", "alloy": "Cd(1−x)Zn(x)Te at x = 0.5", "fault": "intrinsic stacking fault on (1 1 1)", "series": ["The intrinsic stacking fault on (1 1 1) in zinc-blende Cd(1−x)Zn(x)Te"], "definition": "The energy is the excess over the same cell before it slips, for each unit of area. It's the mean over six planes, each slipped in turn in its three directions, with no atoms changing places, and so with no segregation. The alloy is taken as random, in the host's structure, and needn't be stable so.", "method": "r²SCAN, with plane waves and PAW, in a leaning periodic cell of 144 atoms with no vacuum, and one fault in its 22 Å. The cell is a special quasirandom one of our own making, with as many guests in each plane, annealed so that their pairs, and the changes in those on slipping, are near a random alloy's. Its volume and atoms were relaxed. After each slip the atoms and the cell's height relaxed again. The plane waves faded out smoothly about a cutoff of 390 eV, with Gaussian smearing of 0.02 eV, and energies are taken to zero width. The k-mesh was 2×2×1, shifted off Γ. The DFT code's search for lower electronic states ran on each final structure, and included magnetic ones. HSE06 and PBEsol repeated every slip as single points on r²SCAN's structures, at 300 and 300 eV. The structures were scaled by 0.990 for PBEsol, which brings the pure host to that functional's own volume. There is no spin–orbit coupling, and no vibration or temperature. r²SCAN took 3 such cells, from different seeds, and the energy is their mean. The other methods took the first alone, and add r²SCAN's change from that to the mean. The details below are the first's.", "known_errors": "The changes from the pure host missed their check against six measured alloys, of Cu, Ag, Ni and Ge. All fell, as measured, but five fell too far, and the median error was 91% (19 mJ/m²). In Cu that can take the energy below zero, where the measured ones stay positive. The one semiconductor was GeSi, whose measured change is within its own error. Real alloys needn't be random. Denser k-meshes moved three metallic alloys' energies by about 2 mJ/m² or less, which is up to a third of a small one. Six pure metals in this short cell were within 3 mJ/m² of their own records, which is 16% for Ag. Dilute cells from different seeds can be alike, and then understate the error.", "fault_energy_mJ_per_m2": {"r2SCAN": 13.5, "HSE06": 12.0, "PBEsol": 14.2}, "agreement": "The methods agree on the sign. They span 2.2, or 17% of their mean size.", "by_cell_r2SCAN_mJ_per_m2": [13.6, 12.7, 14.2], "by_slip_mJ_per_m2": {"r2SCAN": [15.9, 9.9, 14.5, 9.1, 16.2, 14.8, 15.2, 11.6, 13.4, 9.6, 17.9, 11.5, 13.0, 15.4, 15.6, 15.8, 12.8, 11.8], "HSE06": [14.0, 9.1, 12.6, 8.5, 14.2, 13.0, 13.7, 10.4, 11.8, 8.5, 15.6, 10.5, 11.2, 13.6, 13.9, 13.8, 11.7, 10.7], "PBEsol": [16.6, 11.0, 15.0, 10.2, 16.8, 15.3, 15.9, 12.5, 14.1, 10.5, 18.2, 12.4, 13.4, 16.0, 16.1, 16.2, 13.7, 12.6]}, "standard_deviation_of_single_slips_r2SCAN_mJ_per_m2": 2.5, "at_the_fault_r2SCAN": {"on_the_coarser_mesh_mJ_per_m2": 13.6, "expansion_along_the_normal_ang": 0.023, "bonds_across_a_plane": {"Cd–Te": {"count": 18.0, "mean_ang": 2.828}, "Te–Zn": {"count": 18.0, "mean_ang": 2.667}}}, "before_the_slip_r2SCAN": {"a_ang": 6.333, "a_over_the_host's": 0.9658, "bonds_in_the_cell": {"Cd–Te": {"count": 144.0, "mean_ang": 2.824}, "Te–Zn": {"count": 144.0, "mean_ang": 2.667}}, "mean_bader_charges_e": {"Zn": 0.62, "Cd": 0.61, "Te": -0.61}, "cell_ang": [[13.435, -7.757, 0.0], [0.0, 15.514, 0.0], [0.0, 0.0, 21.939]], "atoms_ang": ["Zn 2.149 1.204 0.435", "Cd 4.491 5.181 0.410", "Cd 6.663 1.253 0.408", "Cd 9.031 5.196 0.407", "Zn 11.282 1.345 0.452", "Zn -0.034 12.950 0.422", "Zn 2.258 9.114 0.471", "Zn 4.375 -2.588 0.465", "Cd 6.690 9.039 0.493", "Cd 8.958 -2.571 0.517", "Zn 11.226 -6.513 0.499", "Cd -0.005 5.176 0.487", "Te 2.104 1.340 3.105", "Te 4.644 5.239 3.218", "Te 6.682 1.257 3.217", "Te 8.934 5.340 3.244", "Te 11.199 1.178 3.113", "Te -0.183 13.005 3.073", "Te 2.388 9.097 3.124", "Te 4.446 -2.732 3.126", "Te 6.749 9.062 3.342", "Te 9.068 -2.681 3.324", "Te 11.179 -6.437 3.190", "Te -0.062 5.116 3.309", "Cd 4.408 2.599 4.187", "Zn 6.737 6.534 4.184", "Cd 8.971 2.642 4.110", "Zn 11.151 6.557 4.030", "Cd 0.026 10.354 4.037", "Cd 2.184 -1.323 4.091", "Zn 4.521 10.312 4.147", "Cd 6.704 -1.394 4.153", "Zn 8.987 -5.211 4.130", "Zn 11.212 -1.316 4.079", "Zn -0.047 2.567 4.083", "Cd 2.283 6.464 4.136", "Te 4.479 2.541 7.020", "Te 6.568 6.412 6.842", "Te 8.800 2.689 6.934", "Te 11.210 6.543 6.676", "Te 0.120 10.430 6.861", "Te 2.379 -1.400 6.922", "Te 4.450 10.278 6.853", "Te 6.580 -1.416 6.964", "Te 8.866 -5.109 6.785", "Te 11.204 -1.208 6.719", "Te 0.173 2.640 6.754", "Te 2.389 6.403 6.954", "Cd 0.079 -0.002 7.765", "Zn 2.310 3.883 7.786", "Zn 4.480 -0.025 7.784", "Zn 6.624 3.934 7.822", "Cd 8.881 -0.006 7.768", "Cd 11.193 3.943 7.762", "Cd 0.071 7.767 7.787", "Zn 2.306 11.595 7.805", "Zn 4.488 7.768 7.827", "Zn 6.639 -3.971 7.715", "Cd 8.889 7.742 7.735", "Cd 11.249 -3.858 7.702", "Te 0.028 -0.141 10.585", "Te 2.288 4.009 10.451", "Te 4.519 -0.027 10.413", "Te 6.699 4.079 10.496", "Te 8.981 -0.022 10.574", "Te 11.150 4.038 10.583", "Te 0.087 7.709 10.602", "Te 2.083 11.510 10.479", "Te 4.448 7.783 10.527", "Te 6.722 -4.083 10.372", "Te 8.847 7.703 10.560", "Te 11.396 -3.852 10.535", "Cd 2.281 1.350 11.406", "Zn 4.467 5.247 11.403", "Cd 6.721 1.414 11.434", "Zn 8.929 5.217 11.467", "Cd 11.244 1.367 11.488", "Zn -0.023 12.872 11.462", "Zn 2.235 9.014 11.426", "Cd 4.444 -2.696 11.330", "Zn 6.673 8.977 11.376", "Cd 8.966 -2.711 11.427", "Cd 11.178 -6.511 11.476", "Zn 0.115 5.192 11.425", "Te 2.424 1.371 14.215", "Te 4.404 5.154 14.094", "Te 6.780 1.485 14.262", "Te 9.043 5.155 14.139", "Te 11.157 1.411 14.299", "Te -0.095 12.877 14.138", "Te 2.089 9.002 14.100", "Te 4.468 -2.582 14.142", "Te 6.786 9.070 14.031", "Te 8.953 -2.754 14.250", "Te 11.120 -6.583 14.293", "Te 0.130 5.200 14.080", "Zn 4.554 2.667 15.118", "Cd 6.716 6.455 15.096", "Zn 8.988 2.699 15.120", "Zn 11.191 6.395 15.122", "Zn -0.038 10.367 15.051", "Cd 2.181 -1.282 15.127", "Cd 4.438 10.270 15.031", "Cd 6.729 -1.217 15.117", "Zn 8.935 -5.280 15.072", "Cd 11.238 -1.307 15.054", "Cd 0.022 2.559 15.080", "Zn 2.268 6.484 14.998", "Te 4.641 2.551 17.787", "Te 6.728 6.472 17.939", "Te 8.983 2.784 17.778", "Te 11.204 6.457 17.826", "Te -0.109 10.452 17.710", "Te 2.204 -1.158 17.949", "Te 4.413 10.206 17.843", "Te 6.578 -1.214 17.934", "Te 8.882 -5.355 17.722", "Te 11.211 -1.330 17.865", "Te 0.027 2.434 17.888", "Te 2.360 6.500 17.678", "Zn -0.059 -0.044 18.806", "Cd 2.317 3.863 18.709", "Zn 4.413 0.062 18.793", "Zn 6.752 3.915 18.673", "Cd 8.946 0.116 18.721", "Zn 11.195 3.939 18.709", "Cd 0.076 7.819 18.731", "Cd 2.194 11.664 18.805", "Zn 4.493 7.717 18.715", "Cd 6.679 -3.915 18.753", "Zn 8.989 7.695 18.715", "Cd 11.137 -4.004 18.730", "Te -0.054 -0.039 21.488", "Te 2.234 3.719 21.524", "Te 4.315 -0.073 21.472", "Te 6.757 3.877 21.314", "Te 9.111 0.087 21.534", "Te 11.326 3.828 21.393", "Te 0.060 7.875 21.569", "Te 2.182 11.657 21.627", "Te 4.347 7.827 21.372", "Te 6.577 -3.785 21.562", "Te 9.058 7.852 21.384", "Te 11.182 -4.030 21.539"]}, "run_times": ["r²SCAN relaxation of the perfect crystal, in the DFT code (2 atoms): 9 s on 8 vCPUs (AMD EPYC).", "r²SCAN relaxation and single point of the perfect alloy, in the DFT code, 3 runs (144 atoms): 1,530 to 3,490 s each on 16 vCPUs (AMD EPYC 9755, Intel Xeon).", "r²SCAN relaxation and single point of the alloy, slipped on one plane, in the DFT code, 54 runs (144 atoms): 550 to 2,471 s each on 16 vCPUs (AMD EPYC, Intel Xeon).", "HSE06 single points on r²SCAN's structures, in the DFT code (144 atoms): 404 s on one H100.", "PBEsol search for the perfect crystal's volume, in the DFT code (2 atoms): 4 s on 8 vCPUs (AMD EPYC).", "PBEsol single points on r²SCAN's structures, in the DFT code, 19 runs (144 atoms): 109 to 447 s each on 16 vCPUs (AMD EPYC, AMD EPYC 9755, Intel Xeon, Intel Xeon 6975P-C)."]}